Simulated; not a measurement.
{"formula": "SrCaCu2O4", "space_group": "Amm2", "property": "band gap", "method": {"name": "HSE06, without phonons or spin–orbit coupling", "program": "dft", "known_error": "In our tests on nine magnetic oxides of copper, HSE06's gap was always wider than the measured one, by 1.4 eV on average."}, "notes": ["Whether the gap is direct is judged in the zone of the magnetic cell, which is twice as large as the crystal's primitive cell and folds its bands.", "Excitations within a partly filled d shell can absorb light far below this gap.", "The remaining notes are on the crystal's structure and ground state.", "r²SCAN can choose the wrong magnetic order, or give one to a crystal that really has none."], "structure": {"cell": {"a": 3.871, "b": 3.452, "c": 16.032}, "sites": [["Sr", "2a", 0, 0, 0], ["Ca", "2b", 0.5, 0, 0.3395], ["Cu", "2a", 0, 0, 0.7334], ["Cu", "2b", 0.5, 0, 0.6093], ["O", "2a", 0, 0, 0.6156], ["O", "2a", 0, 0, 0.8502], ["O", "2b", 0.5, 0, 0.4881], ["O", "2b", 0.5, 0, 0.7297]], "relaxed_in": "r²SCAN", "starting_structure": "a calculated one from the Materials Project"}, "values": {"band_gap_eV": 3.29, "gap_type": "indirect", "least_direct_gap_eV": 3.39, "sizes_of_the_largest_moments_within_atomic_spheres_μB": {"Cu": 0.67}}, "ground_state": {"method": "r²SCAN", "program": "dft", "energy_above_hull_meV_per_atom": 26, "band_gap_eV": 1.03, "magnetic_order": "antiferromagnetic"}, "run_times": {"this_property": ["HSE06 single point with band energies (16 atoms, 36 k-points, bands at 10 k-points, spin-polarised): 44 s on 16 vCPUs (AMD EPYC 9R45)."]}}